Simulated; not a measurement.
{"formula": "Nb8Zn", "space_group": "I4/mmm", "property": "optical response and colour of a metal", "method": {"name": "r²SCAN", "program": "dft", "known_error": "In our tests on 21 metals, its reflectance near 633 nm missed the measured one by 4 percentage points in the median, but by 19 to 28 in copper, TiN and AuAl₂, and in an earlier test by 38 in VN."}, "notes": ["The spectrum is that of independent particles, without local fields or spin–orbit coupling. The free electrons' damping isn't calculated, but taken as 0.1 eV. The transitions between bands are smeared by 0.1 eV, and their lifetimes, which would smooth peaks and dips, are left out.", "A reflectance is a flat surface's at normal incidence, and the colour is that of its mirror reflection in daylight. They and ε are means over polarisations. The film is free-standing and has that mean ε, and the sunlight is AM1.5G. The sphere is far smaller than the wavelength, and a value for a range is a mean over photon energy.", "The lowest plasmon is taken as the first energy at which ε₁ rises through zero with an ε₂ under 2, or under 5 if that zero is sharp. The strongest peak of energy loss can lie far higher. Over 8 eV ε₁ often grazes zero, so the plasmon can be many eV wide, and another zero could have counted. Its energy hasn't been tested against measurement."], "values": {"unscreened_plasma_energy_of_free_electrons_eV": 4.96, "least_unscreened_plasma_energy_over_polarisations_eV": 3.91, "polarisation_of_plasmon_and_onset": "along c", "lowest_plasmon_eV": 11.67, "interband_onset_eV": null, "reflectance_percent": {"450 nm": 54, "550 nm": 63, "633 nm": 66, "650 nm": 66}, "permittivity_at_633_nm": {"ε1": -10, "ε2": 25}, "interband_ε2": {"0.5 eV": 121, "0.75 eV": 77, "1 eV": 59, "1.25 eV": 52, "1.5 eV": 38, "2 eV": 25, "3 eV": 17, "5 eV": 16}, "plasmonic_quality_−ε1/ε2_at_633_nm": 0.4, "colour_CIELAB": {"L*": 83, "a*": -1, "b*": 7, "C*": 7}, "sunlight_absorbed_by_an_opaque_piece_percent": 31, "daylight_through_a_10_nm_film_percent": 18, "width_of_hyperbolic_range_eV": 0.0, "absorption_of_a_small_sphere_in_water_um2_per_um3": {"400 to 700 nm": 13, "700 to 1350 nm": 3.1}, "mean_interband_ε2_from_800_to_2500_nm": 64}, "structure": {"cell": {"a": 9.679, "c": 3.387}, "sites": [["Nb", "8h", 0.336, 0.336, 0], ["Nb", "8i", 0.3291, 0, 0], ["Zn", "2a", 0, 0, 0]], "relaxed_in": "r²SCAN", "starting_structure": "a calculated one from the Alexandria database"}, "ground_state": {"method": "r²SCAN", "program": "dft", "energy_above_hull_meV_per_atom": 38, "magnetic_order": "none"}, "notes_on_the_results": {"notes": ["The free electrons' plasma energy is 4.96 eV (3.9 across c and 6.6 along c). The plasmon is given for light polarised along c, where the crystal conducts best. That polarisation's ε₁ first rises through zero at 3.71 eV, but with an ε₂ of 13 that is too damped to count as a plasmon. The lowest zero that is sharp, or has little loss, is the plasmon at 11.67 eV.", "For light polarised along c, the ε₂ of the transitions between bands is already over 1 at 0.3 eV, the lowest energy that is looked at, so no onset is given. A clear window, in which it stays under 1 just above the plasmon, is looked for only where the plasmon lies under 5 eV.", "At 633 nm, depending on the polarisation, it reflects 68% across c and 62% along c, a contrast of 6 points.", "The absorption of a small sphere of it in water has no strong, clear peak between 0.5 and 5 eV, but rises to 32 μm² per μm³ by 5 eV. The sphere's plasmon needs ε₁ near −3.5 and a small ε₂.", "From 3.71 eV to 4.28 eV, ε₁ is negative for one polarisation and positive for another, and that is the widest of several such stretches. But to count as hyperbolic it has to be larger in size than ε₂ in both, and no such range is 0.05 eV wide. Within that stretch it comes nearest at 3.92 eV, where ε is −1.7 + 17i across c and 1.5 + 15i along c."]}, "run_times": {"this_property": ["r²SCAN single point with independent-particle optics (9 atoms, 375 k-points, 149 bands, k·p interpolation between the k-points): 94 s on 4 vCPUs (AMD EPYC)."]}}